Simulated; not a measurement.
{"property": "capture of carriers at a defect's level", "host": "monoclinic HfO₂", "formula": "HfO2", "space_group": "P2_1/c", "defect": "Ca on a site of Hf next to Ta on a site of Hf", "symbol": "Ca_Hf–Ta_Hf", "level": "(+1/0)", "method": "Every value is calculated by DFT, and not measured, in our plane-wave PAW DFT code. Each is under its method's name: the screened hybrid HSE06; DD-r²SCAN, which is r²SCAN with a share of 1/ε∞ = 0.22 of unscreened exact exchange; the middle-range hybrid HISS; or plain r²SCAN, whose gap is too narrow. The cell has 144 sites, on r²SCAN's lattice, with one mean-value k-point and smooth cutoffs centred on 510 eV (HSE06 and HISS) and 540 eV (DD-r²SCAN and r²SCAN). Each charge's start came from a search of many sites, shapes and spins in r²SCAN and HSE06, on an earlier build. HSE06 relaxed those starts. To find two states that a downhill path joins, one charge's structure is then given the other charge and relaxed. Each method relaxed both states at those spins, and followed each along the line through the minima, with closed shells kept unpolarised. Lower electronic states were searched for at both minima's structures, and not at the other points. The points take a looser SCF tolerance than the default, which moved a test's energy by under 0.2 meV. Where the carrier leaves its orbital on the defect, the difference of the two curves is extended as a straight line. Levels have Kumagai and Oba's correction (Phys. Rev. B 89, 195205), and count from that method's own band edges. The ions beyond the cell are added, as a second vibration that a point charge displaces, to the relaxation energies, Huang–Rhys factors, light, barriers and cross-sections. Cross-sections follow Alkauskas, Yan and Van de Walle (Phys. Rev. B 90, 075202), on each method's anharmonic curves. All take HSE06's electron–phonon coupling with the bands within 26 meV of the edge, uncorrected for the cell's charge, and a point charge's Sommerfeld factor at HSE06's harmonic mean mass. That analysis is by our own code. There is no spin–orbit coupling, dispersion term, vibrational entropy or narrowing of the gap by vibrations.", "lab_check": {"result": "This kind missed most of the marks that were set before it was compared with measurements. Only its levels passed. The figures are HSE06's, mostly for Si, Ge and GaN, and no gate oxide or silicon nitride was checked.", "levels": "Passed in HSE06 and DD-r²SCAN, and missed in the other two. 55 of 57 were found, and missed by 0.13 eV on average (10% of the gap), and by up to 0.67. DD-r²SCAN's missed by 0.13, HISS's by 0.18 and r²SCAN's by 0.28. Differences within a host missed by 0.14 eV, which is 90% of their mean size, though those over 0.2 eV had the right sign in 93% of pairs. The only three in oxides (Ga₂O₃ and ZnO) were all about 0.4 eV too shallow (34 to 71% of their depth). HSE06's gaps of GaN and AlN are 8% too narrow, and the other hybrids' 5 to 16% too wide. Oxides' gaps may be further off.", "relaxation_energies": "Missed. 20 were too large by 0.17 eV on average (53% of the measured mean), as an offset and not a factor, and the other hybrids' were larger still. In GaN about 0.07 eV of that comes from how the measured ones are defined. Changes within a host were good to 28%, and those over 0.1 eV had the right sign in 96% of pairs. Ten phonon energies were 37% too low, largely as they leave out the ions beyond the cell.", "light": "Missed. All 16 energies were too low, by 0.45 eV on average (17%; DD-r²SCAN's missed by 12% and HISS's by 11%) and by up to 1.3 in ZnO, though changes over 0.2 eV within a host all had the right sign. Ten widths in GaN were within 11% on average, but their order was unreliable.", "cross_sections": "Missed badly. 30 of 44 got a value. The 16 that release under three times their relaxation energy were off by a median factor of 10, and by up to 10⁵. The other 14 were off by a median factor of about 6,000, and by up to 10¹⁰ or more, nearly all too low, as were all 7 at attractive centres.", "barriers": "Missed. The cross-sections' own had a value for only 11, which missed by 0.02 eV on average, or as much as their size. Of the 16 classical barriers on the curves, 8 were under 0.1 eV, and the rest were 0.12 to 2.3 eV. So a high barrier or a small cross-section here doesn't show that the real capture is slow."}, "known_error": "A random sample, of 69 levels of 25 defects, was repeated in HSE06 in a cell about twice as large, at one k-point. In gaps over 2 eV the levels moved by 0.3% of the gap on average, the relaxation energies by 1.5% of their mean and the barriers by 5% of theirs. In narrower gaps those were 1.3%, 7% and 27%, the last mostly in a few cases. Cross-sections typically moved under twofold, but at worst by over 10⁵ (in Ge). By the later, fuller set of those repeats, about one in nine distances between the minima, and one in seven Huang–Rhys factors, moved by 10% or more. Searching 26 crossings in all coordinates changed their barriers by about 20% of their mean, and lowered 5 by over 0.1 eV. In a small cell, VASP's HSE06 repeated 172 sums of the two relaxation energies to 0.3% of their mean in the wider gaps, and to 0.5% in the narrower. In one more it ended in another electronic state, and was 55% higher. A barrier that rests on an extended curve is rough. Searching 61 defects again, with three times the random moves, found a lower state at 7 of their 183 stable charges (4%).", "definitions": "Q is the mass-weighted distance along the straight line from the higher charge's minimum (x = 0) to the lower's (x = 1). A charge's relaxation energy is its energy at the other's structure above its own minimum. Its phonon energy is from the cell's curvature along Q about that minimum, and its Huang–Rhys factor counts the phonons in its relaxation. A barrier on the curves is the least classical energy at which the two states meet, with the carrier at its band's edge. Tunnelling or a crossing off the line can make a real activation energy far lower, and a repulsive centre's field adds to it. Marcus's is (released − λ)²/4λ, for the mean relaxation energy λ, where the two are within twofold. A capture is inverted if it releases more than the final charge's relaxation energy. Light's energies are vertical ones, between the level and that band's edge. They're given where they lie in the gap and both charges keep the carrier on the defect, and don't show that it glows. A width is at half height, for a Gaussian. It takes one vibration along the line for all those in the cell, and so is narrower than they would give wherever soft and stiff ones both take part. A cross-section is for direct capture by many phonons alone, into one final structure, and is the coefficient over √(3kT/m), with the density-of-states mass. It leaves out capture through excited or hydrogen-like states, other vibrations, Auger capture and light, so a real one can be far larger. The carrier is taken to be in its band, though many oxides trap holes by themselves. A host's atom between the sites, with an empty site beside it, has sometimes just swung aside by about 1 Å, with its bonds whole. A small v is a vacancy.", "notes_with_values_in_HSE06_unless_they_name_another_method": ["In this host HSE06 traps a hole with no defect, about 0.11 eV from its band's edge. So a defect binds one only by as much as its level is deeper than that.", "Some of these results are doubtful; see the notes after them."], "band_gap_eV": {"HSE06": 5.72, "DD-r²SCAN": 6.58, "HISS": 6.58, "r²SCAN": 4.59}, "level_above_valence_band_eV": {"HSE06": 4.66, "DD-r²SCAN": 5.05, "HISS": 5.17, "r²SCAN": 0.36}, "distance_between_the_minima_u½Å": {"HSE06": 1.43, "DD-r²SCAN": 1.44, "HISS": 1.37, "r²SCAN": 7.6}, "longest_move_of_an_atom_Å": {"HSE06": 0.1, "DD-r²SCAN": 0.11, "HISS": 0.11, "r²SCAN": 1.34}, "part_of_each_relaxation_energy_from_ions_beyond_the_cell_eV": 0.28, "states": [{"charge": 1, "net_spin_μB": 0, "structure_in_HSE06": "One O lies between the sites, with 1 O at 1.45 Å, 2 Hf at 2.22 to 2.63 Å and 1 Ca at 2.27 Å. One Ca lies on a 7-fold site of Hf, with 7 O at 2.19 to 2.36 Å. One Ta lies on a 7-fold site of Hf, with 7 O at 1.94 to 2.23 Å. A 3-fold site of O is empty, 1.25 Å from the O, 2.15 Å from the Ca and 5.35 Å from the Ta.", "relaxation_energy_eV": {"HSE06": 0.88, "DD-r²SCAN": 0.93, "HISS": 0.97}, "phonon_energy_meV": {"HSE06": 50, "DD-r²SCAN": 52, "HISS": 56}, "Huang_Rhys_factor": {"HSE06": 15.0, "DD-r²SCAN": 16.0, "HISS": 16.0}}, {"charge": 0, "net_spin_μB": 1, "structure_in_HSE06": "One O lies between the sites, with 1 O at 1.45 Å, 2 Hf at 2.20 to 2.70 Å and 1 Ca at 2.26 Å. One Ca lies on a 7-fold site of Hf, with 7 O at 2.20 to 2.37 Å. One Ta lies on a 7-fold site of Hf, with 7 O at 2.02 to 2.24 Å. A 3-fold site of O is empty, 1.19 Å from the O, 2.18 Å from the Ca and 5.34 Å from the Ta.", "relaxation_energy_eV": {"HSE06": 0.83, "DD-r²SCAN": 0.9, "HISS": 0.95, "r²SCAN": 4.05}, "phonon_energy_meV": {"HSE06": 48, "DD-r²SCAN": 50, "HISS": 54}, "Huang_Rhys_factor": {"HSE06": 15.0, "DD-r²SCAN": 16.0, "HISS": 16.0}}], "electron_capture": {"reaction": "Ca_Hf–Ta_Hf(+1) + e⁻ → Ca_Hf–Ta_Hf(0)", "centre": "attractive", "energy_released_eV": {"HSE06": 1.06, "DD-r²SCAN": 1.53, "HISS": 1.41, "r²SCAN": 4.23}, "barrier_rests_on_an_extended_curve_in": "HSE06, DD-r²SCAN and HISS", "barrier_on_the_curves_eV": {"HSE06": 0.02, "HISS": 0.06}, "Marcus's_barrier_eV": {"HSE06": 0.01, "DD-r²SCAN": 0.1, "HISS": 0.05}, "emitted_light_eV": {"HSE06": 0.23, "DD-r²SCAN": 0.63, "HISS": 0.46, "r²SCAN": 0.18}, "absorbed_light_that_frees_the_carrier_eV": {"HSE06": 1.94, "DD-r²SCAN": 2.46, "HISS": 2.38}, "doubts_on_the_cross_section": "A value over 2.7e-14 cm² passes what s-wave scattering allows at 300 K, so it only shows that the capture is very fast.", "direct_multiphonon_cross_section_at_300_K_cm²": {"HSE06": 2.1e-13, "DD-r²SCAN": 2.6e-14, "HISS": 7.5e-14}, "its_range_among_the_hybrids_in_decades": 0.9, "in_HSE06": {"coupling_eV_per_u½Å": 0.068, "coupling_taken_at": "Ca_Hf–Ta_Hf(0)", "Sommerfeld_factor_at_300_K": 10.0, "coefficient_at_300_K_cm³_per_s": 2e-06, "cross_section_cm²": {"150 K": 4e-13, "450 K": 1.4e-13}, "its_activation_energy_near_300_K_eV": -0.02}}, "hole_capture": {"reaction": "Ca_Hf–Ta_Hf(0) + h⁺ → Ca_Hf–Ta_Hf(+1)", "centre": "neutral", "energy_released_eV": {"HSE06": 4.66, "DD-r²SCAN": 5.05, "HISS": 5.17, "r²SCAN": 0.36}, "barrier_on_the_curves_eV": {"HSE06": "over 2.5", "DD-r²SCAN": "over 2.5", "HISS": "over 2.5"}, "Marcus's_barrier_eV": {"HSE06": "over 2.5", "DD-r²SCAN": "over 2.5", "HISS": "over 2.5"}, "emitted_light_eV": {"HSE06": 3.78, "DD-r²SCAN": 4.12, "HISS": 4.2}, "its_width_at_0_K_eV": {"HSE06": 0.54, "DD-r²SCAN": 0.56, "HISS": 0.58}, "absorbed_light_that_frees_the_carrier_eV": {"HSE06": 5.49, "DD-r²SCAN": 5.95, "HISS": 6.12, "r²SCAN": 4.4}, "doubts_on_the_cross_section": "In HSE06 the capture releases over three times its relaxation energy, where one vibration gives far too little, and other routes usually take over.", "direct_multiphonon_cross_section_at_300_K_cm²": {"HSE06": "under 1e-24", "DD-r²SCAN": "under 1e-24", "HISS": "under 1e-24"}, "in_HSE06": {"coupling_eV_per_u½Å": 0.0096, "coupling_taken_at": "Ca_Hf–Ta_Hf(+1)", "Sommerfeld_factor_at_300_K": 1.0}}, "agreement_between_methods": {"the_level_lies": {"in the gap's upper half": "HSE06, DD-r²SCAN and HISS", "in the gap's lower half": "r²SCAN"}, "the_lower_barrier_on_the_curves_is": {"the electron's": "HSE06, DD-r²SCAN and HISS"}, "the_electron's_capture_is": {"inverted": "HSE06, DD-r²SCAN and HISS"}, "the_hole's_capture_is": {"inverted": "HSE06, DD-r²SCAN and HISS"}, "range_of_λ_among_the_hybrids_as_percent_of_its_mean": 11}, "atoms_in_HSE06": {"orbital_that_takes_the_carrier": "By Löwdin's projections at x = 0.5 and one k-point, which can make like atoms differ, it has 69% on Ta1 (mostly d), and 2% on the half of the atoms that is furthest from the defect.", "bonds_and_near_distances_that_change_most_Å_from_+1_to_0": ["O6–Hf4 2.285 → 2.190", "O6–Ta1 2.077 → 2.167", "O3–Ta1 1.945 → 2.018", "O4–Ta1 1.965 → 2.038", "O5–Ta1 2.005 → 2.076", "O4–Hf3 2.090 → 2.025"], "columns": "atom | place at x = 0, in Å from the defect's middle | move to x = 1, in Å | moments at x = 0 and 1, in μB | Bader charges likewise", "nearest_atoms": ["O1 | 1.10 1.61 0.68 | 0.01 -0.03 -0.05 | 0.00 0.00 | -0.74 -0.74", "Ca1 | -0.02 -0.28 0.13 | -0.02 -0.02 -0.01 | 0.00 0.01 | 1.59 1.59", "Ta1 | -2.25 -2.71 -0.27 | 0.02 0.00 -0.02 | 0.00 0.70 | 3.11 2.68", "O2 | 1.03 0.81 1.88 | 0.00 0.02 -0.03 | 0.00 0.00 | -0.77 -0.77", "O3 | -3.40 -1.30 0.42 | 0.00 0.05 0.04 | 0.00 0.02 | -1.31 -1.34", "O4 | -3.86 -3.81 -0.54 | -0.03 -0.06 -0.03 | 0.00 0.03 | -1.32 -1.34", "O5 | -0.81 -1.77 -1.29 | 0.05 0.03 -0.08 | 0.00 0.03 | -1.36 -1.38", "O6 | -1.62 -4.18 1.06 | -0.02 -0.06 0.07 | 0.00 0.03 | -1.38 -1.40", "O7 | -3.02 -2.05 -2.09 | 0.01 0.00 -0.03 | 0.00 0.01 | -1.33 -1.34", "O8 | -1.23 -1.79 1.37 | 0.01 0.01 0.03 | 0.00 0.02 | -1.37 -1.38", "Hf1 | 2.96 2.49 -0.15 | 0.00 0.00 0.00 | 0.00 0.00 | 2.77 2.76", "O9 | 1.91 -1.24 0.48 | 0.00 0.00 0.00 | 0.00 0.00 | -1.36 -1.36", "O10 | -1.18 -4.28 -1.45 | 0.02 -0.02 -0.01 | 0.00 0.02 | -1.39 -1.40", "Hf2 | 0.34 2.10 -2.58 | 0.00 0.00 0.00 | 0.00 0.00 | 2.74 2.73", "Hf3 | -5.10 -5.33 0.18 | 0.01 0.01 -0.01 | 0.00 0.02 | 2.78 2.76", "Hf4 | -2.66 -5.76 2.34 | 0.01 0.00 0.00 | 0.00 0.01 | 2.77 2.77"]}, "curves_in_HSE06": {"columns": "x | Q in u½Å | the cell's energy in eV above its own minimum, of Ca_Hf–Ta_Hf(+1) | of Ca_Hf–Ta_Hf(0). Brackets mark a point that the curve leaves out, as one charge's electrons are changing their state there or before it, and a dash one that wasn't obtained.", "points": ["-1.97 | -2.82 | 2.612 | –", "-1.46 | -2.10 | 1.410 | –", "-0.97 | -1.39 | 0.608 | –", "-0.48 | -0.68 | 0.144 | (0.764)", "0.00 | 0.00 | 0.000 | 0.549", "0.25 | 0.36 | 0.038 | 0.315", "0.50 | 0.72 | 0.152 | 0.141", "0.75 | 1.07 | 0.340 | 0.035", "1.00 | 1.43 | 0.600 | 0.000", "1.50 | 2.15 | 1.327 | 0.141", "2.03 | 2.90 | 2.397 | 0.600", "2.57 | 3.68 | 3.803 | 1.400", "3.14 | 4.49 | 5.613 | 2.601"]}, "host_crystal": {"primitive_cell_Å": ["5.1136 0.0000 -0.0068", "0.0000 5.1816 0.0000", "-0.8647 0.0000 5.2237"], "supercell_matrix": [[-1, 2, -1], [1, 2, 1], [2, -1, -1]], "nearest_image_Å": 12.4, "means_over_directions_in_r²SCAN": {"optical_permittivity": 4.55, "static_permittivity": 17.6, "mean_longitudinal_optical_phonon_meV": 83}, "masses_of_one_band_and_valley_in_HSE06": {"electron": {"density_of_states": 1.6, "harmonic_mean": 1.3}, "hole": {"density_of_states": 3.1, "harmonic_mean": 2.7}}}, "notes_on_the_results": {"notes_with_values_in_HSE06_unless_they_name_another_method": ["This Ca_Hf–Ta_Hf(0) lies 3.39 eV above the lowest that was found at that charge, and so is metastable. The level between the two charges' lowest states is at 1.27 eV from the valence band's edge.", "Ca_Hf–Ta_Hf(0) is never the lowest charge (a negative U), by at least 0.28 eV: +1 and -1 are equal at 0.99 eV from the valence band's edge.", "In r²SCAN an atom ended over 0.25 Å from its start, so the values are for another structure than HSE06's.", "In r²SCAN the two states didn't keep one localised orbital and their own minima along the line, so there are no curves."]}, "run_times": ["HSE06 relaxation and search for lower electronic states in our DFT code, 4 runs (144 atoms): 34 to 85 s each on one H100.", "HSE06 in our DFT code: both charges' relaxations, the points of both curves, and the searches for lower electronic states (144 atoms): 281 s on one H100.", "HSE06 relaxation of the perfect supercell, and band edges in the primitive cell, in our DFT code (144 atoms): 19 s on one H200.", "HSE06 electron–phonon couplings with the band edges in our DFT code (144 atoms): 185 s on one H100.", "DD-r²SCAN in our DFT code: both charges' relaxations, the points of both curves, and the searches for lower electronic states (144 atoms): 373 s on one H100.", "DD-r²SCAN relaxation of the perfect supercell, and band edges in the primitive cell, in our DFT code (144 atoms): 17 s on one H200.", "HISS in our DFT code: both charges' relaxations, the points of both curves, and the searches for lower electronic states (144 atoms): 360 s on one H100.", "HISS relaxation of the perfect supercell, and band edges in the primitive cell, in our DFT code (144 atoms): 49 s on one H200.", "r²SCAN in our DFT code: both charges' relaxations, the points of both curves, and the searches for lower electronic states (144 atoms): 2,409 s on 32 vCPUs (AMD EPYC 9755).", "r²SCAN relaxation of the perfect supercell, and band edges in the primitive cell, in our DFT code (144 atoms): 20 s on 32 vCPUs (AMD EPYC)."]}